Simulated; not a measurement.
{"formula": "La2ScAl", "space_group": "P2_1/m", "property": "Bader charges", "method": {"name": "r²SCAN, with Bader's analysis of the density", "program": "our DFT code", "known_error": "In our tests on over 100 crystals, our DFT code's and VASP's mean charges of an element differed by 0.01 e in the median, and by about 0.3 e at most, in perchlorates, where our DFT code's match a calculation with all the electrons."}, "notes": ["Sites are numbered by element in the order of the structure's list, and are given only where an element's atoms differ by 0.05 e or more.", "A Bader charge is not an oxidation state: in a salt it's usually smaller, and in an alloy it also counts how the atoms share the space.", "Our own script averages the atoms' charges, and gives any maximum of the density on a bond between two like atoms of a non-metal or metalloid to those atoms.", "Electrons between the atoms, as in an electride, count as an atom's unless the density has a maximum there."], "values": {"mean_charges_e": {"La": 0.57, "Sc": 0.69, "Al": -1.83}, "charges_of_unlike_sites_e": {"La1": 0.72, "La2": 0.42}, "mean_basin_volumes_Å3": {"La": 29.4, "Sc": 20.7, "Al": 34.4}}, "structure": {"cell": {"a": 6.641, "b": 5.207, "c": 7.01, "beta": 109.92}, "sites": [["La", "2e", 0.1436, 0.25, 0.3907], ["La", "2e", 0.6572, 0.25, 0.7811], ["Sc", "2e", 0.2203, 0.25, 0.8984], ["Al", "2e", 0.6296, 0.25, 0.2694]], "relaxed_in": "r²SCAN", "starting_structure": "a calculated one from the Alexandria database"}, "ground_state": {"method": "r²SCAN", "program": "our DFT code", "energy_above_hull_meV_per_atom": 44, "magnetic_order": "none"}, "run_times": {"this_property": ["Our DFT code, r²SCAN single point with Bader charges (8 atoms, 392 k-points): 10 s on 16 vCPUs (AMD EPYC)."]}}